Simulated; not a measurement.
{"formula": "Ba2NbO4", "space_group": "I4/mmm", "property": "surface energy and work function", "of": {"face": "(1 0 1)", "terminations": ["O, with Ba at 0.57 Å beneath it as cut", "Ba, with O at 0.78 Å beneath it as cut"]}, "method": {"name": "r²SCAN on a slab", "program": "dft", "known_error": "In our r²SCAN tests on four faces of Fe and Ni, work functions were 0.25 to 1.0 eV too low, and Fe's mean surface energy matched measurement; other magnets' are untested."}, "notes": ["Those differ slightly, which adds to the error of any difference between the runs, and can by itself fail a check.", "The slab was started in the crystal's magnetic order, and no other was tried at the face.", "The surface stress is rough: in our test on one face of a metal, it went from 0.8 to 1.9 N/m with the mesh and the thickness.", "The cut breaks 27.8 Ba–O (2.84 to 2.90 Å) and 3.5 Nb–O (2.05 Å) bonds per nm², for the two new faces together.", "The slab's two sides differ, so its energy and stress are their means, and any pair of numbers is in the order of the terminations.", "The slab is bare and stoichiometric. A learned potential (PET-OMat) chose its cut and starting positions, from which r²SCAN relaxed it, with its middle held. A reconstruction may have been missed, and no other thickness was tried.", "The remaining notes are on the crystal's structure and ground state.", "Without a U, r²SCAN can turn an insulating oxide or halide with moments into a metal.", "r²SCAN can give a metal moments that are too large, or that the real one lacks, and can choose the wrong order."], "structure": {"cell": {"a": 4.094, "c": 13.45}, "sites": [["Ba", "4e", 0, 0, 0.3535], ["Nb", "2a", 0, 0, 0], ["O", "4c", 0, 0.5, 0], ["O", "4e", 0, 0, 0.1543]], "relaxed_in": "r²SCAN", "starting_structure": "a calculated one from the Alexandria database", "slab": {"atoms": 42, "thickness_A": 11.8, "surface_cell": {"a": 4.09, "b": 14.06, "gamma": 90.0}}}, "values": {"mean_surface_energy_J_per_m2": 0.92, "work_function_eV": [1.52, 2.16], "mean_tensile_surface_stress_averaged_over_directions_N_per_m": 1.5, "outer_atoms_move_out_from_slab_middle_A": [{"O": -0.19}, {"Ba": -0.15}]}, "ground_state": {"method": "r²SCAN", "program": "dft", "energy_above_hull_meV_per_atom": 6, "magnetic_order": "antiferromagnetic"}, "notes_on_the_results": {"notes": ["Another cut of this face gives 0.9 J/m²."]}, "run_times": {"this_property": ["The learned potential PET-OMat, first guess at the structure, which DFT may not use (14 atoms): 10 s on 4 vCPUs (AMD EPYC).", "The learned potential PET-OMat, screening and relaxations of candidate slabs, 3 runs (at most 96 atoms): from 1.7 min (1 face) to 5.7 min (13 faces) on 16 vCPUs (AMD EPYC), summing to 9.3 min.", "r²SCAN relaxation in a fixed cell, 2 runs (14 atoms, 81 k-points, spin-polarised, cell with vacuum): 7.9 min (6 steps) and 13 min (7 steps) on 4 vCPUs.", "r²SCAN single point (14 atoms, 196 k-points, spin-polarised, cell with vacuum): 21 min on 4 vCPUs (Intel Xeon Platinum 8259CL).", "r²SCAN single point (14 atoms, 980 k-points, spin-polarised): 25 s on 4 vCPUs (AMD EPYC 9R45).", "r²SCAN relaxation in a fixed cell, 3 runs (spin-polarised, cell with vacuum): from 3.2 min (42 atoms, 27 k-points, 8 steps) to 20 min (56 atoms, 18 k-points, 7 steps) on 16 vCPUs, summing to 33 min.", "r²SCAN relaxation in a fixed cell (42 atoms, 27 k-points, spin-polarised, cell with vacuum, 7 steps): 9 s on one H100 GPU.", "r²SCAN single point, 6 runs (spin-polarised): from 30 s (14 atoms, 952 k-points) to 13 min (56 atoms, 42 k-points, cell with vacuum) on 16 vCPUs, summing to 30 min.", "Together these used 22 vCPU-hours and 9 s of an H100.", "These runs were for 5 cuts of its faces together."]}}